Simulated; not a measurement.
{"material": "monolayer ZrNCl on Au(111)", "family": "contacts to monolayer semiconductors", "design": {"channel": "ZrNCl", "contact": "Au", "face": null}, "system": "monolayer ZrNCl on Au(111)", "channel": "ZrNCl", "contact": "Au", "contact_structure": "fcc", "contact_face": "(111)", "method": "One unstrained sheet on a slab of the contact, relaxed in r²SCAN+rVV10 by our DFT code, with 0.1 eV of Gaussian smearing, from a structure that the learned potential PET-MAD had chosen and relaxed. The free sheet's HSE06 band edges, with spin–orbit shifts from r²SCAN in VASP, are placed by the electrostatic potential at the sheet's innermost atoms. The values are the cells' weighted mean.", "check_against_measurements": {"summary": "Against published spectra of 18 monolayers on clean conductors (such as those of Bruix et al.), hole barriers were 0.20 eV off (root mean square, and 0.64 at worst), and the change from one channel to another 0.13 eV off, while three monolayer transistors' electron barriers (Xing et al. and Liu et al.) were 0.16 to 0.63 eV under the calculated ones. The change from one contact to another is much less sure: in those spectra it was 0.23 eV off, no better than predicting no change (0.20), and in devices, mostly of thicker flakes that were calculated as one sheet, it was 0.34 eV off against 0.42, a gain that rests on one laboratory's series, with only 5 of 14 large calculated changes measured at half their size or more. One more measured contact gave no result, as its relaxation didn't settle. A later comparison, with one spectrum each of MoSSe, WSSe, PtTe₂, phosphorene, arsenene and PbI₂ (such as that of Sakano et al.), was worse: their hole barriers were 0.38 eV off (0.73 for phosphorene), and a change of channel 0.41 eV, against 0.73 for predicting none. Beyond those, only the dichalcogenides of Mo and W, PtSe₂, InSe and GaSe were compared. The other properties, the metallic compounds and most of the other contacts weren't.", "properties": {"electron barrier": {"bar": "missed, with an error of 0.23 eV in a change of contact in spectra, against 0.20 for predicting no change, though it met the bar in devices and, over all the spectra, for a change of channel", "least_change_taken_as_resolved": "0.45 eV"}, "hole barrier": {"bar": "missed, with an error of 0.23 eV in a change of contact in spectra, against 0.20 for predicting no change, though it met the bar in devices and, over all the spectra, for a change of channel", "least_change_taken_as_resolved": "0.45 eV"}}, "failed": {"a barrier's change between two contacts, against spectra": "an error in a change of 0.23 eV, against a bar of 0.40 and 0.20 for predicting no change, though it beat that against devices"}}, "limits": "This is an ideal, clean and static contact to an undoped sheet, unlike a metal that is evaporated straight onto one. The free sheet's edges are moved rigidly, which leaves out the contact's screening of the gap and the mixing of their states. Barriers read from transistors can be far lower. Only pure Fe, Co and Ni have spin, and no charge density wave is looked for, though a contact's free top layer can relax into one. The sheet can shift one thin slab's work function by up to about 0.3 eV.", "definitions": "The electron barrier is the sheet's conduction edge less the Fermi level, and the hole barrier the Fermi level less its valence edge. The spacing is between the two facing planes of atoms. The work of separation parts the two without letting either relax.", "free_sheet": {"structure": "β", "lattice_A": [3.604, 3.604], "ionisation_energy_eV": 7.379, "electron_affinity_eV": 4.498}, "values": {"electron_barrier_eV": 0.318, "hole_barrier_eV": 2.564, "work_function_of_slab_underside_eV": 5.328, "vacuum_level_change_on_adding_sheet_eV": -0.493, "rigid_work_of_separation_J_per_m2": 0.361, "spacing_between_outer_planes_A": 3.247}, "cells": [{"contact_thickness": "4 planes", "contact_strains": [-0.0121, -0.0121], "area_A2": 134.96, "weight": 0.5, "values": {"electron_barrier_eV": 0.315, "hole_barrier_eV": 2.567, "work_function_of_slab_underside_eV": 5.325, "vacuum_level_change_on_adding_sheet_eV": -0.492, "rigid_work_of_separation_J_per_m2": 0.359, "spacing_between_outer_planes_A": 3.244}, "largest_force_eV_per_A": 0.002, "structure_from_learned_potential": {"cell_A": [[0.0, 12.483, 0.0], [-10.811, -6.242, 0.0], [0.0, 0.0, 31.094]], "symbols": ["Zr", "Zr", "N", "N", "Cl", "Cl", "Zr", "Zr", "N", "N", "Cl", "Cl", "Zr", "Zr", "N", "N", "Cl", "Cl", "Zr", "Zr", "N", "N", "Cl", "Cl", "Zr", "Zr", "N", "N", "Cl", "Cl", "Zr", "Zr", "N", "N", "Cl", "Cl", "Zr", "Zr", "N", "N", "Cl", "Cl", "Zr", "Zr", "N", "N", "Cl", "Cl", "Zr", "Zr", "N", "N", "Cl", "Cl", "Zr", "Zr", "N", "N", "Cl", "Cl", "Zr", "Zr", "N", "N", "Cl", "Cl", "Zr", "Zr", "N", "N", "Cl", "Cl", "Au", "Au", "Au", "Au", "Au", "Au", "Au", "Au", "Au", "Au", "Au", "Au", "Au", "Au", "Au", "Au", "Au", "Au", "Au", "Au", "Au", "Au", "Au", "Au", "Au", "Au", "Au", "Au", "Au", "Au", "Au", "Au", "Au", "Au", "Au", "Au", "Au", "Au", "Au", "Au", "Au", "Au", "Au", "Au", "Au", "Au", "Au", "Au", "Au", "Au", "Au", "Au", "Au", "Au", "Au", "Au", "Au", "Au", "Au", "Au", "Au", "Au", "Au", "Au", "Au", "Au", "Au", "Au", "Au", "Au", "Au", "Au", "Au", "Au", "Au", "Au"], "positions_A": [[-16.04, 1.377, 22.291], [-14.239, 2.417, 19.674], [-16.041, 1.376, 20.115], [-14.238, 2.416, 21.835], [-16.043, 3.457, 24.094], [-16.04, 3.457, 17.847], [-12.436, 1.378, 22.291], [-10.635, 2.418, 19.674], [-12.436, 1.378, 20.115], [-10.634, 2.417, 21.835], [-12.439, 3.457, 24.094], [-12.436, 3.459, 17.846], [-14.237, 4.498, 22.29], [-12.437, 5.538, 19.674], [-14.237, 4.497, 20.114], [-12.436, 5.538, 21.835], [-14.241, 6.578, 24.094], [-14.237, 6.58, 17.847], [-16.038, 7.62, 22.291], [-14.238, 8.659, 19.675], [-16.038, 7.618, 20.115], [-14.237, 8.658, 21.835], [-16.042, 9.699, 24.094], [-16.04, 9.701, 17.848], [-10.633, 4.499, 22.292], [-8.834, 5.538, 19.674], [-10.634, 4.498, 20.115], [-8.832, 5.538, 21.835], [-10.637, 6.579, 24.094], [-10.635, 6.579, 17.846], [-12.435, 7.62, 22.291], [-10.636, 8.66, 19.674], [-12.435, 7.618, 20.115], [-10.634, 8.659, 21.835], [-12.438, 9.7, 24.094], [-12.437, 9.701, 17.848], [-14.238, 10.741, 22.292], [-12.437, 11.781, 19.675], [-14.238, 10.739, 20.115], [-12.436, 11.78, 21.835], [-14.241, 12.82, 24.094], [-14.238, 12.821, 17.848], [-7.03, 4.499, 22.292], [-5.23, 5.538, 19.675], [-7.031, 4.497, 20.115], [-5.229, 5.537, 21.835], [-7.033, 6.579, 24.094], [-7.031, 6.578, 17.847], [-8.832, 7.62, 22.291], [-7.033, 8.659, 19.674], [-8.833, 7.618, 20.114], [-7.031, 8.658, 21.834], [-8.835, 9.7, 24.094], [-8.834, 9.7, 17.847], [-10.634, 10.741, 22.291], [-8.833, 11.781, 19.674], [-10.634, 10.74, 20.115], [-8.832, 11.78, 21.834], [-10.636, 12.82, 24.094], [-10.636, 12.822, 17.848], [-7.03, 10.741, 22.29], [-5.229, 11.779, 19.674], [-7.031, 10.739, 20.114], [-5.228, 11.779, 21.834], [-7.033, 12.82, 24.094], [-7.031, 12.823, 17.848], [-8.832, 13.862, 22.291], [-7.031, 14.901, 19.675], [-8.832, 13.861, 20.114], [-7.03, 14.9, 21.835], [-8.834, 15.941, 24.094], [-8.833, 15.943, 17.846], [-9.664, -3.604, 14.482], [-6.817, -3.273, 14.48], [-8.524, -0.974, 14.479], [-10.229, 1.327, 14.484], [-5.679, -0.645, 14.479], [-7.387, 1.657, 14.481], [-9.095, 3.957, 14.488], [-2.833, -0.319, 14.485], [-4.543, 1.983, 14.483], [-6.252, 4.286, 14.482], [-7.958, 6.584, 14.485], [0.01, 0.01, 14.488], [-1.698, 2.307, 14.484], [-3.404, 4.611, 14.484], [-5.109, 6.914, 14.484], [-0.557, 4.937, 14.484], [-2.26, 7.24, 14.483], [-3.968, 9.539, 14.482], [-1.123, 9.868, 14.488], [-0.19, 1.643, 11.979], [-8.156, -4.271, 11.979], [-9.863, -1.971, 11.979], [-0.759, 6.57, 11.979], [-7.018, -1.643, 11.979], [-8.725, 0.657, 11.979], [-10.432, 2.957, 11.979], [-4.173, -1.314, 11.979], [-5.88, 0.986, 11.979], [-7.587, 3.285, 11.979], [-9.294, 5.585, 11.979], [-1.328, 11.498, 11.979], [-3.035, 1.314, 11.979], [-4.742, 3.614, 11.979], [-6.449, 5.913, 11.979], [-1.897, 3.942, 11.979], [-3.604, 6.242, 11.979], [-5.311, 8.541, 11.979], [-2.466, 8.87, 11.979], [-1.517, 0.657, 9.507], [-9.483, -5.256, 9.507], [-0.379, 3.285, 9.507], [-2.086, 5.585, 9.507], [-8.345, -2.628, 9.507], [-10.052, -0.328, 9.507], [-0.948, 8.213, 9.507], [-5.5, -2.3, 9.507], [-7.207, 0.0, 9.507], [-8.914, 2.3, 9.507], [-10.621, 4.599, 9.507], [-2.655, 10.512, 9.507], [-4.362, 0.328, 9.507], [-6.069, 2.628, 9.507], [-7.776, 4.928, 9.507], [-3.224, 2.957, 9.507], [-4.931, 5.256, 9.507], [-6.638, 7.556, 9.507], [-3.793, 7.884, 9.507], [-2.845, -0.328, 7.0], [0.0, 0.0, 7.0], [-1.707, 2.3, 7.0], [-3.414, 4.599, 7.0], [-9.673, -3.614, 7.0], [-0.569, 4.928, 7.0], [-2.276, 7.227, 7.0], [-6.828, -3.285, 7.0], [-8.535, -0.986, 7.0], [-10.242, 1.314, 7.0], [-1.138, 9.855, 7.0], [-3.983, 9.527, 7.0], [-5.69, -0.657, 7.0], [-7.397, 1.643, 7.0], [-9.104, 3.942, 7.0], [-4.552, 1.971, 7.0], [-6.259, 4.271, 7.0], [-7.966, 6.57, 7.0], [-5.121, 6.899, 7.0]]}, "structure_after_dft": {"cell_A": [[0.0, 12.483, 0.0], [-10.811, -6.242, 0.0], [0.0, 0.0, 31.094]], "symbols": ["Zr", "Zr", "N", "N", "Cl", "Cl", "Zr", "Zr", "N", "N", "Cl", "Cl", "Zr", "Zr", "N", "N", "Cl", "Cl", "Zr", "Zr", "N", "N", "Cl", "Cl", "Zr", "Zr", "N", "N", "Cl", "Cl", "Zr", "Zr", "N", "N", "Cl", "Cl", "Zr", "Zr", "N", "N", "Cl", "Cl", "Zr", "Zr", "N", "N", "Cl", "Cl", "Zr", "Zr", "N", "N", "Cl", "Cl", "Zr", "Zr", "N", "N", "Cl", "Cl", "Zr", "Zr", "N", "N", "Cl", "Cl", "Zr", "Zr", "N", "N", "Cl", "Cl", "Au", "Au", "Au", "Au", "Au", "Au", "Au", "Au", "Au", "Au", "Au", "Au", "Au", "Au", "Au", "Au", "Au", "Au", "Au", "Au", "Au", "Au", "Au", "Au", "Au", "Au", "Au", "Au", "Au", "Au", "Au", "Au", "Au", "Au", "Au", "Au", "Au", "Au", "Au", "Au", "Au", "Au", "Au", "Au", "Au", "Au", "Au", "Au", "Au", "Au", "Au", "Au", "Au", "Au", "Au", "Au", "Au", "Au", "Au", "Au", "Au", "Au", "Au", "Au", "Au", "Au", "Au", "Au", "Au", "Au", "Au", "Au", "Au", "Au", "Au", "Au"], "positions_A": [[-16.039, 1.377, 22.159], [-14.237, 2.417, 19.539], [-16.039, 1.376, 19.989], [-14.237, 2.417, 21.705], [-16.039, 3.458, 23.962], [-16.038, 3.458, 17.733], [-12.435, 1.377, 22.159], [-10.633, 2.418, 19.539], [-12.435, 1.378, 19.99], [-10.633, 2.418, 21.705], [-12.435, 3.458, 23.962], [-12.434, 3.458, 17.732], [-14.236, 4.498, 22.159], [-12.435, 5.538, 19.539], [-14.236, 4.497, 19.989], [-12.435, 5.538, 21.705], [-14.236, 6.578, 23.962], [-14.236, 6.578, 17.732], [-16.038, 7.618, 22.158], [-14.236, 8.659, 19.539], [-16.037, 7.618, 19.989], [-14.236, 8.659, 21.705], [-16.038, 9.699, 23.962], [-16.039, 9.7, 17.733], [-10.633, 4.498, 22.159], [-8.831, 5.538, 19.539], [-10.633, 4.498, 19.99], [-8.831, 5.538, 21.705], [-10.633, 6.579, 23.962], [-10.633, 6.578, 17.732], [-12.434, 7.619, 22.159], [-10.633, 8.66, 19.539], [-12.434, 7.619, 19.99], [-10.633, 8.66, 21.705], [-12.434, 9.7, 23.962], [-12.434, 9.698, 17.732], [-14.236, 10.74, 22.159], [-12.435, 11.781, 19.539], [-14.236, 10.74, 19.99], [-12.435, 11.78, 21.705], [-14.237, 12.82, 23.962], [-14.236, 12.821, 17.733], [-7.029, 4.498, 22.159], [-5.227, 5.538, 19.539], [-7.029, 4.498, 19.99], [-5.227, 5.538, 21.705], [-7.029, 6.579, 23.962], [-7.03, 6.579, 17.732], [-8.831, 7.619, 22.159], [-7.03, 8.659, 19.539], [-8.832, 7.619, 19.989], [-7.03, 8.659, 21.705], [-8.831, 9.7, 23.962], [-8.832, 9.699, 17.733], [-10.633, 10.74, 22.159], [-8.831, 11.781, 19.539], [-10.633, 10.741, 19.989], [-8.831, 11.78, 21.705], [-10.633, 12.82, 23.962], [-10.632, 12.821, 17.732], [-7.029, 10.74, 22.158], [-5.227, 11.779, 19.539], [-7.029, 10.74, 19.989], [-5.227, 11.78, 21.705], [-7.029, 12.82, 23.962], [-7.029, 12.821, 17.733], [-8.831, 13.861, 22.158], [-7.028, 14.9, 19.539], [-8.831, 13.861, 19.989], [-7.028, 14.9, 21.705], [-8.831, 15.941, 23.962], [-8.832, 15.942, 17.732], [-9.677, -3.613, 14.488], [-6.83, -3.284, 14.489], [-8.534, -0.984, 14.489], [-10.237, 1.316, 14.488], [-5.69, -0.659, 14.489], [-7.395, 1.645, 14.488], [-9.103, 3.946, 14.487], [-2.846, -0.334, 14.488], [-4.554, 1.969, 14.488], [-6.26, 4.275, 14.488], [-7.97, 6.574, 14.488], [-0.003, -0.001, 14.487], [-1.711, 2.296, 14.488], [-3.414, 4.599, 14.488], [-5.121, 6.9, 14.488], [-0.568, 4.927, 14.488], [-2.272, 7.226, 14.488], [-3.981, 9.524, 14.488], [-1.135, 9.853, 14.487], [-0.19, 1.643, 12.053], [-8.156, -4.271, 12.053], [-9.863, -1.971, 12.053], [-0.759, 6.57, 12.053], [-7.018, -1.643, 12.053], [-8.725, 0.657, 12.053], [-10.432, 2.957, 12.053], [-4.173, -1.314, 12.053], [-5.88, 0.986, 12.053], [-7.587, 3.285, 12.053], [-9.294, 5.585, 12.053], [-1.328, 11.498, 12.053], [-3.035, 1.314, 12.053], [-4.742, 3.614, 12.053], [-6.449, 5.913, 12.053], [-1.897, 3.942, 12.053], [-3.604, 6.242, 12.053], [-5.311, 8.541, 12.053], [-2.466, 8.87, 12.053], [-1.517, 0.657, 9.669], [-9.483, -5.256, 9.669], [-0.379, 3.285, 9.669], [-2.086, 5.585, 9.669], [-8.345, -2.628, 9.669], [-10.052, -0.328, 9.669], [-0.948, 8.213, 9.669], [-5.5, -2.3, 9.669], [-7.207, 0.0, 9.669], [-8.914, 2.3, 9.669], [-10.621, 4.599, 9.669], [-2.655, 10.512, 9.669], [-4.362, 0.328, 9.669], [-6.069, 2.628, 9.669], [-7.776, 4.928, 9.669], [-3.224, 2.957, 9.669], [-4.931, 5.256, 9.669], [-6.638, 7.556, 9.669], [-3.793, 7.884, 9.669], [-2.845, -0.328, 7.231], [0.0, 0.0, 7.231], [-1.707, 2.3, 7.231], [-3.414, 4.599, 7.231], [-9.673, -3.614, 7.231], [-0.569, 4.928, 7.231], [-2.276, 7.227, 7.231], [-6.828, -3.285, 7.231], [-8.535, -0.986, 7.231], [-10.242, 1.314, 7.231], [-1.138, 9.855, 7.231], [-3.983, 9.527, 7.231], [-5.69, -0.657, 7.231], [-7.397, 1.643, 7.231], [-9.104, 3.942, 7.231], [-4.552, 1.971, 7.231], [-6.259, 4.271, 7.231], [-7.966, 6.57, 7.231], [-5.121, 6.899, 7.231]]}}, {"contact_thickness": "5 planes", "contact_strains": [-0.0121, -0.0121], "area_A2": 134.96, "weight": 0.5, "values": {"electron_barrier_eV": 0.321, "hole_barrier_eV": 2.561, "work_function_of_slab_underside_eV": 5.332, "vacuum_level_change_on_adding_sheet_eV": -0.494, "rigid_work_of_separation_J_per_m2": 0.362, "spacing_between_outer_planes_A": 3.25}, "largest_force_eV_per_A": 0.014, "structure_from_learned_potential": {"cell_A": [[0.0, 12.483, 0.0], [-10.811, -6.242, 0.0], [0.0, 0.0, 33.554]], "symbols": ["Zr", "Zr", "N", "N", "Cl", "Cl", "Zr", "Zr", "N", "N", "Cl", "Cl", "Zr", "Zr", "N", "N", "Cl", "Cl", "Zr", "Zr", "N", "N", "Cl", "Cl", "Zr", "Zr", "N", "N", "Cl", "Cl", "Zr", "Zr", "N", "N", "Cl", "Cl", "Zr", "Zr", "N", "N", "Cl", "Cl", "Zr", "Zr", "N", "N", "Cl", "Cl", "Zr", "Zr", "N", "N", "Cl", "Cl", "Zr", "Zr", "N", "N", "Cl", "Cl", "Zr", "Zr", "N", "N", "Cl", "Cl", "Zr", "Zr", "N", "N", "Cl", "Cl", "Au", "Au", "Au", "Au", "Au", "Au", "Au", "Au", "Au", "Au", "Au", "Au", "Au", "Au", "Au", "Au", "Au", "Au", "Au", "Au", "Au", "Au", "Au", "Au", "Au", "Au", "Au", "Au", "Au", "Au", "Au", "Au", "Au", "Au", "Au", "Au", "Au", "Au", "Au", "Au", "Au", "Au", "Au", "Au", "Au", "Au", "Au", "Au", "Au", "Au", "Au", "Au", "Au", "Au", "Au", "Au", "Au", "Au", "Au", "Au", "Au", "Au", "Au", "Au", "Au", "Au", "Au", "Au", "Au", "Au", "Au", "Au", "Au", "Au", "Au", "Au", "Au", "Au", "Au", "Au", "Au", "Au", "Au", "Au", "Au", "Au", "Au", "Au", "Au", "Au", "Au", "Au", "Au", "Au", "Au"], "positions_A": [[-16.04, 1.378, 24.751], [-14.24, 2.417, 22.134], [-16.041, 1.376, 22.575], [-14.238, 2.416, 24.295], [-16.043, 3.457, 26.553], [-16.04, 3.457, 20.308], [-12.436, 1.378, 24.751], [-10.635, 2.418, 22.134], [-12.436, 1.378, 22.575], [-10.634, 2.417, 24.295], [-12.439, 3.457, 26.554], [-12.436, 3.459, 20.306], [-14.237, 4.498, 24.75], [-12.437, 5.538, 22.134], [-14.238, 4.497, 22.574], [-12.436, 5.538, 24.295], [-14.24, 6.578, 26.554], [-14.237, 6.58, 20.307], [-16.039, 7.619, 24.751], [-14.238, 8.659, 22.135], [-16.039, 7.618, 22.575], [-14.237, 8.658, 24.295], [-16.042, 9.699, 26.554], [-16.04, 9.701, 20.308], [-10.634, 4.499, 24.75], [-8.834, 5.538, 22.134], [-10.634, 4.498, 22.575], [-8.832, 5.538, 24.295], [-10.637, 6.578, 26.554], [-10.635, 6.579, 20.306], [-12.435, 7.62, 24.751], [-10.636, 8.66, 22.134], [-12.435, 7.618, 22.575], [-10.634, 8.659, 24.295], [-12.438, 9.699, 26.554], [-12.437, 9.701, 20.308], [-14.237, 10.74, 24.751], [-12.438, 11.781, 22.135], [-14.238, 10.739, 22.575], [-12.436, 11.78, 24.295], [-14.241, 12.82, 26.554], [-14.238, 12.821, 20.308], [-7.03, 4.499, 24.751], [-5.23, 5.538, 22.135], [-7.031, 4.497, 22.575], [-5.229, 5.537, 24.295], [-7.034, 6.578, 26.554], [-7.031, 6.578, 20.307], [-8.832, 7.62, 24.75], [-7.033, 8.659, 22.134], [-8.833, 7.618, 22.574], [-7.031, 8.658, 24.294], [-8.835, 9.7, 26.553], [-8.834, 9.7, 20.307], [-10.634, 10.741, 24.751], [-8.833, 11.781, 22.134], [-10.634, 10.74, 22.575], [-8.832, 11.78, 24.294], [-10.636, 12.82, 26.554], [-10.636, 12.822, 20.308], [-7.03, 10.74, 24.75], [-5.229, 11.78, 22.134], [-7.031, 10.739, 22.574], [-5.228, 11.779, 24.294], [-7.033, 12.82, 26.553], [-7.031, 12.823, 20.308], [-8.832, 13.862, 24.75], [-7.031, 14.901, 22.134], [-8.832, 13.861, 22.574], [-7.03, 14.9, 24.295], [-8.835, 15.941, 26.554], [-8.834, 15.943, 20.306], [-9.664, -3.605, 16.943], [-6.817, -3.274, 16.94], [-8.524, -0.974, 16.94], [-10.229, 1.327, 16.945], [-5.678, -0.646, 16.94], [-7.387, 1.656, 16.942], [-9.095, 3.956, 16.949], [-2.832, -0.319, 16.946], [-4.542, 1.982, 16.944], [-6.252, 4.285, 16.943], [-7.958, 6.582, 16.946], [0.011, 0.009, 16.949], [-1.696, 2.306, 16.945], [-3.403, 4.61, 16.945], [-5.109, 6.913, 16.945], [-0.557, 4.936, 16.945], [-2.26, 7.24, 16.944], [-3.968, 9.539, 16.943], [-1.124, 9.868, 16.948], [-0.19, 1.643, 14.436], [-8.156, -4.271, 14.436], [-9.863, -1.971, 14.436], [-0.759, 6.57, 14.436], [-7.018, -1.643, 14.436], [-8.725, 0.657, 14.436], [-10.432, 2.957, 14.436], [-4.173, -1.314, 14.436], [-5.88, 0.986, 14.436], [-7.587, 3.285, 14.436], [-9.294, 5.585, 14.436], [-1.328, 11.498, 14.436], [-3.035, 1.314, 14.436], [-4.742, 3.614, 14.436], [-6.449, 5.913, 14.436], [-1.897, 3.942, 14.436], [-3.604, 6.242, 14.436], [-5.311, 8.541, 14.436], [-2.466, 8.87, 14.436], [-1.517, 0.657, 11.975], [-9.483, -5.256, 11.975], [-0.379, 3.285, 11.975], [-2.086, 5.585, 11.975], [-8.345, -2.628, 11.975], [-10.052, -0.328, 11.975], [-0.948, 8.213, 11.975], [-5.5, -2.3, 11.975], [-7.207, 0.0, 11.975], [-8.914, 2.3, 11.975], [-10.621, 4.599, 11.975], [-2.655, 10.512, 11.975], [-4.362, 0.328, 11.975], [-6.069, 2.628, 11.975], [-7.776, 4.928, 11.975], [-3.224, 2.957, 11.975], [-4.931, 5.256, 11.975], [-6.638, 7.556, 11.975], [-3.793, 7.884, 11.975], [-2.845, -0.328, 9.512], [0.0, 0.0, 9.512], [-1.707, 2.3, 9.512], [-3.414, 4.599, 9.512], [-9.673, -3.614, 9.512], [-0.569, 4.928, 9.512], [-2.276, 7.227, 9.512], [-6.828, -3.285, 9.512], [-8.535, -0.986, 9.512], [-10.242, 1.314, 9.512], [-1.138, 9.855, 9.512], [-3.983, 9.527, 9.512], [-5.69, -0.657, 9.512], [-7.397, 1.643, 9.512], [-9.104, 3.942, 9.512], [-4.552, 1.971, 9.512], [-6.259, 4.271, 9.512], [-7.966, 6.57, 9.512], [-5.121, 6.899, 9.512], [-4.173, -1.314, 7.0], [-1.328, 11.498, 7.0], [-3.035, 1.314, 7.0], [-4.742, 3.614, 7.0], [-0.19, 1.643, 7.0], [-1.897, 3.942, 7.0], [-3.604, 6.242, 7.0], [-8.156, -4.271, 7.0], [-9.863, -1.971, 7.0], [-0.759, 6.57, 7.0], [-2.466, 8.87, 7.0], [-5.311, 8.541, 7.0], [-7.018, -1.643, 7.0], [-8.725, 0.657, 7.0], [-10.432, 2.957, 7.0], [-5.88, 0.986, 7.0], [-7.587, 3.285, 7.0], [-9.294, 5.585, 7.0], [-6.449, 5.913, 7.0]]}, "structure_after_dft": {"cell_A": [[0.0, 12.483, 0.0], [-10.811, -6.242, 0.0], [0.0, 0.0, 33.554]], "symbols": ["Zr", "Zr", "N", "N", "Cl", "Cl", "Zr", "Zr", "N", "N", "Cl", "Cl", "Zr", "Zr", "N", "N", "Cl", "Cl", "Zr", "Zr", "N", "N", "Cl", "Cl", "Zr", "Zr", "N", "N", "Cl", "Cl", "Zr", "Zr", "N", "N", "Cl", "Cl", "Zr", "Zr", "N", "N", "Cl", "Cl", "Zr", "Zr", "N", "N", "Cl", "Cl", "Zr", "Zr", "N", "N", "Cl", "Cl", "Zr", "Zr", "N", "N", "Cl", "Cl", "Zr", "Zr", "N", "N", "Cl", "Cl", "Zr", "Zr", "N", "N", "Cl", "Cl", "Au", "Au", "Au", "Au", "Au", "Au", "Au", "Au", "Au", "Au", "Au", "Au", "Au", "Au", "Au", "Au", "Au", "Au", "Au", "Au", "Au", "Au", "Au", "Au", "Au", "Au", "Au", "Au", "Au", "Au", "Au", "Au", "Au", "Au", "Au", "Au", "Au", "Au", "Au", "Au", "Au", "Au", "Au", "Au", "Au", "Au", "Au", "Au", "Au", "Au", "Au", "Au", "Au", "Au", "Au", "Au", "Au", "Au", "Au", "Au", "Au", "Au", "Au", "Au", "Au", "Au", "Au", "Au", "Au", "Au", "Au", "Au", "Au", "Au", "Au", "Au", "Au", "Au", "Au", "Au", "Au", "Au", "Au", "Au", "Au", "Au", "Au", "Au", "Au", "Au", "Au", "Au", "Au", "Au", "Au"], "positions_A": [[-16.039, 1.377, 24.611], [-14.238, 2.417, 21.99], [-16.039, 1.377, 22.442], [-14.237, 2.417, 24.157], [-16.039, 3.458, 26.414], [-16.038, 3.458, 20.184], [-12.435, 1.378, 24.611], [-10.633, 2.418, 21.99], [-12.435, 1.378, 22.442], [-10.633, 2.418, 24.157], [-12.435, 3.458, 26.414], [-12.434, 3.458, 20.183], [-14.236, 4.498, 24.611], [-12.435, 5.538, 21.99], [-14.236, 4.498, 22.442], [-12.435, 5.539, 24.157], [-14.236, 6.579, 26.414], [-14.236, 6.578, 20.184], [-16.038, 7.619, 24.611], [-14.236, 8.66, 21.99], [-16.037, 7.619, 22.442], [-14.236, 8.66, 24.157], [-16.038, 9.7, 26.414], [-16.039, 9.7, 20.184], [-10.633, 4.498, 24.611], [-8.831, 5.538, 21.99], [-10.633, 4.498, 22.443], [-8.831, 5.538, 24.157], [-10.633, 6.579, 26.414], [-10.633, 6.578, 20.183], [-12.434, 7.619, 24.611], [-10.633, 8.66, 21.99], [-12.434, 7.619, 22.442], [-10.633, 8.66, 24.157], [-12.434, 9.7, 26.414], [-12.434, 9.699, 20.184], [-14.236, 10.74, 24.611], [-12.435, 11.781, 21.99], [-14.236, 10.74, 22.442], [-12.435, 11.781, 24.157], [-14.237, 12.821, 26.414], [-14.236, 12.821, 20.184], [-7.029, 4.498, 24.611], [-5.227, 5.538, 21.99], [-7.029, 4.498, 22.442], [-5.227, 5.538, 24.157], [-7.029, 6.579, 26.414], [-7.03, 6.579, 20.184], [-8.831, 7.619, 24.611], [-7.03, 8.659, 21.99], [-8.832, 7.619, 22.442], [-7.03, 8.659, 24.156], [-8.831, 9.7, 26.414], [-8.831, 9.699, 20.184], [-10.633, 10.741, 24.611], [-8.831, 11.781, 21.989], [-10.633, 10.741, 22.442], [-8.831, 11.781, 24.156], [-10.633, 12.821, 26.414], [-10.632, 12.822, 20.184], [-7.029, 10.74, 24.611], [-5.227, 11.78, 21.99], [-7.029, 10.74, 22.442], [-5.227, 11.78, 24.156], [-7.029, 12.82, 26.414], [-7.029, 12.82, 20.184], [-8.831, 13.861, 24.611], [-7.028, 14.901, 21.99], [-8.831, 13.862, 22.442], [-7.028, 14.901, 24.157], [-8.831, 15.941, 26.414], [-8.832, 15.942, 20.183], [-9.676, -3.613, 16.934], [-6.828, -3.283, 16.935], [-8.533, -0.984, 16.935], [-10.236, 1.315, 16.933], [-5.689, -0.658, 16.935], [-7.394, 1.646, 16.935], [-9.102, 3.946, 16.931], [-2.845, -0.333, 16.933], [-4.553, 1.97, 16.935], [-6.259, 4.276, 16.934], [-7.968, 6.575, 16.933], [-0.002, -0.001, 16.929], [-1.71, 2.296, 16.933], [-3.414, 4.599, 16.935], [-5.12, 6.901, 16.935], [-0.567, 4.927, 16.935], [-2.271, 7.226, 16.934], [-3.98, 9.524, 16.934], [-1.133, 9.853, 16.93], [-0.19, 1.643, 14.48], [-8.156, -4.271, 14.48], [-9.863, -1.971, 14.48], [-0.759, 6.57, 14.48], [-7.018, -1.643, 14.48], [-8.725, 0.657, 14.48], [-10.432, 2.957, 14.48], [-4.173, -1.314, 14.48], [-5.88, 0.986, 14.48], [-7.587, 3.285, 14.48], [-9.294, 5.585, 14.48], [-1.328, 11.498, 14.48], [-3.035, 1.314, 14.48], [-4.742, 3.614, 14.48], [-6.449, 5.913, 14.48], [-1.897, 3.942, 14.48], [-3.604, 6.242, 14.48], [-5.311, 8.541, 14.48], [-2.466, 8.87, 14.48], [-1.517, 0.657, 12.075], [-9.483, -5.256, 12.075], [-0.379, 3.285, 12.075], [-2.086, 5.585, 12.075], [-8.345, -2.628, 12.075], [-10.052, -0.328, 12.075], [-0.948, 8.213, 12.075], [-5.5, -2.3, 12.075], [-7.207, 0.0, 12.075], [-8.914, 2.3, 12.075], [-10.621, 4.599, 12.075], [-2.655, 10.512, 12.075], [-4.362, 0.328, 12.075], [-6.069, 2.628, 12.075], [-7.776, 4.928, 12.075], [-3.224, 2.957, 12.075], [-4.931, 5.256, 12.075], [-6.638, 7.556, 12.075], [-3.793, 7.884, 12.075], [-2.845, -0.328, 9.671], [0.0, 0.0, 9.671], [-1.707, 2.3, 9.671], [-3.414, 4.599, 9.671], [-9.673, -3.614, 9.671], [-0.569, 4.928, 9.671], [-2.276, 7.227, 9.671], [-6.828, -3.285, 9.671], [-8.535, -0.986, 9.671], [-10.242, 1.314, 9.671], [-1.138, 9.855, 9.671], [-3.983, 9.527, 9.671], [-5.69, -0.657, 9.671], [-7.397, 1.643, 9.671], [-9.104, 3.942, 9.671], [-4.552, 1.971, 9.671], [-6.259, 4.271, 9.671], [-7.966, 6.57, 9.671], [-5.121, 6.899, 9.671], [-4.173, -1.314, 7.217], [-1.328, 11.498, 7.217], [-3.035, 1.314, 7.217], [-4.742, 3.614, 7.217], [-0.19, 1.643, 7.217], [-1.897, 3.942, 7.217], [-3.604, 6.242, 7.217], [-8.156, -4.271, 7.217], [-9.863, -1.971, 7.217], [-0.759, 6.57, 7.217], [-2.466, 8.87, 7.217], [-5.311, 8.541, 7.217], [-7.018, -1.643, 7.217], [-8.725, 0.657, 7.217], [-10.432, 2.957, 7.217], [-5.88, 0.986, 7.217], [-7.587, 3.285, 7.217], [-9.294, 5.585, 7.217], [-6.449, 5.913, 7.217]]}}], "notes_on_the_results": {"notes": ["in the slab's own method the sheet's conduction edge lies at +0.06 eV from the Fermi level, so with 0.1 eV of smearing electrons enter that band and hold the Fermi level there; the electron barrier uses HSE06's edge with its spin–orbit shift, which lies at +0.26 eV from that one"]}, "run_times": ["starting structure from the learned potential PET-MAD, 2 runs (148 to 167 atoms): 42 to 72 s each on 16 vCPUs (AMD EPYC, Intel Xeon).", "r²SCAN+rVV10 relaxation in our DFT code, 2 runs (148 to 167 atoms): 932 to 1,096 s each on 60 vCPUs (AMD EPYC).", "r²SCAN+rVV10 single point in our DFT code, 2 runs (148 to 167 atoms): 293 to 439 s each on 60 vCPUs (AMD EPYC, Intel Xeon).", "r²SCAN+rVV10 single points on the whole and its two parts in our DFT code, 2 runs (148 to 167 atoms): 342 to 489 s each on 60 vCPUs (AMD EPYC, Intel Xeon)."]}